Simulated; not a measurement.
{"title": "Selective deposition: a molecule's loss from a full layer of Si(nPr)(OMe)₃ [trimethoxy(propyl)silane] on bare TiN(100), by H₂O [water]", "notation": "A star marks what is bound to the surface. Where an atom or a bond is called the face's, it may be the layer's.", "scope": "Only a few sorts of loss were searched, and “the by-product” is whatever leaves the layer. The co-reactant has to react within the layer. Any that splits elsewhere on the metal and diffuses in is left out. No other isomer of what leaves was searched.", "series": [{"series": "Selective deposition: a molecule's loss from a layer of Si(nPr)(OMe)₃ [trimethoxy(propyl)silane] on each surface, by H₂O [water]", "what_changes": "the surface"}, {"series": "Selective deposition: a molecule's loss from a layer of each inhibitor on bare TiN(100), by H₂O [water]", "what_changes": "the inhibitor"}, {"series": "Selective deposition: a molecule's loss from a layer of Si(nPr)(OMe)₃ [trimethoxy(propyl)silane] on bare TiN(100), by each co-reactant", "what_changes": "the co-reactant"}], "method": {"slab": "The slab was cut from the bulk crystal, with 4 atomic layers. The lowest 2 are held at the bulk's places. Its pattern was then repeated in a wider cell. It carries a layer of SiC₅H₁₃O₂ and CH₃O from Si(nPr)(OMe)₃, held by Si–N and O–Ti bonds (Si(nPr)(OMe)₃ → SiC₅H₁₃O₂* + CH₃O*), with 3 in the cell, or 1.7 per nm². Learned potentials proposed that packing, and it's full by our own criterion. For each sort of loss up to three molecules were tried, from the half that the potential finds better held (or the nearest pairs, for a disulfide), and the easiest is given. A weaker one may go sooner, and the last ones later. For this record DFT relaxed all but the 80 held atoms of the slab's 238 (Ti₈₀Si₃C₁₈H₄₈N₈₀O₉), in a periodic cell of 13.36 by 13.36 Å at 90° (1.78 nm²) that is 27.5 Å high.", "dft": "Plane-wave PAW DFT, with a cutoff of 540 eV (around which the plane waves fade out), a 2×2 mesh of k-points shifted from Γ by 0.5 and 0.5 of a step, Gaussian smearing of 0.2 eV and a dipole correction. Each gas is one molecule in a box, at the same cutoff. Structures were converged on r²SCAN+rVV10's own forces, to 0.03 eV/Å unless a doubt says otherwise, by our optimiser, in which a learned potential only chooses the next point. Each energy is then a single point with a search for lower electronic states, magnetic ones included. The values in optB88-vdW, rev-vdW-DF2 and RPBE are such single points on r²SCAN+rVV10's structures, and not those methods' own minima or saddles. RPBE has no dispersion term, so can put a state that dispersion binds, as it does a large adsorbed molecule, far too high.", "search_for_poses": "The bound state is the lowest unreacted one that the searches for reactions met, so only places near the reacting sites were tried.", "search_for_reactions": "The sorts of reaction were chosen by rule, from the molecule's groups and the face's sites. Each was searched with the potential PET-MAD (PET-MAD-S 1.6, learned from r²SCAN without spin), with D3(BJ) added, from many docked starts at a few sites of each kind, by climbing from half-made bonds and by driving them. DFT followed the likeliest paths of the likeliest sorts, going by their tops and by how firmly their products are held. A product is its own path's, and a lower one may lie at another site. A saddle has a negative curvature in DFT, and was followed down on both sides. No barrier was searched for between the gas, the bound state and a path's own start. A lower path, or another reaction altogether, may exist.", "warnings": "The optimiser's points go through the program's interface for dynamics, which can warn of a trajectory's energy whenever the search jumps to an unrelated structure. A real change of electronic state at a given structure shows against its single point, and is then listed as a doubt.", "states": "All of these are r²SCAN+rVV10's, unless a key names another method. An atom's number is its place in the cell, and a bonded neighbour is any atom within about 1.3 times the sum of the covalent radii, which at a saddle can be a mere contact. Energies count from the surface before the step, with any arriving gas far away. An imaginary wavenumber is from DFT's curvature along a direction that the optimiser's model gave, so its size is a lower limit. Where a molecule has no bound empty level, its LUMO is a state of its box. A d band's centre is taken from 10 eV below the Fermi level to 5 eV above. The dipole is the whole cell's, and is positive where its positive end is on top. Lists of vibrations hold the other atoms still, and so can give a smaller imaginary one. Positions are those of the molecule and the atoms that hold it, with the vacuum along +z."}, "known_errors": ["This method's transition states missed our check against measurements: r²SCAN+rVV10 put 18 of 19, mostly of small molecules on silicon and metals, lower against the gas than experiments do, and was off by 0.38 eV on average (76% of their mean size, or 3.7 decades in a rate at 250 °C), and rev-vdW-DF2 by 0.30 eV (59%). A second check judged r²SCAN+rVV10's mean errors by pass marks that we fixed beforehand. Its measurements are mostly of small molecules, and its desorptions mostly of weakly bound ones, near 200 K. The 55 free-energy barriers to desorption from metals were 22% off, mostly too high, which passes, but is no better than guessing one value for all (rev-vdW-DF2 was 30% off, mostly too low, and misses). Without Au and Ag r²SCAN+rVV10's error is 32%, which would miss. The 31 on bare oxides and graphite were 18% off, which passes (rev-vdW-DF2 was 29% off, and misses). The 20 prefactors of desorption were 1.5 decades off, mostly too high, which only just passes, but is no better than guessing one value for all. The 16 free-energy barriers to a first reaction on metals were 26% off, mostly too low, which misses (rev-vdW-DF2 was 26% off, mostly too low, and misses). The 14 free-energy barriers to a layer's decomposition on metals were 51% off, mostly too high, which misses, and is no better than guessing one value for all (rev-vdW-DF2 was 50% off, and misses). The worst was four times too high, in a perfect layer that left its fragments no free site, and 3 more layers gave no value. The 10 chances that a precursor reacts at a collision were 4.2 decades off, too high in 8, which misses, and is no better than guessing one value for all (rev-vdW-DF2 was 4.0 decades off, too high in 8, and misses). About half of those references are our estimates from the dose that saturates a face, whereas the calculation is for its best site. The 12 chances that H₂ or CH₄ reacts at a collision with a metal were 1.6 decades off, too high in 12, which passes (rev-vdW-DF2 was 1.0 decades off, too high in 10, and passes). The 43 full layers' densities were 27% off, which misses. On metals the outcome was right for 42 of 43 molecules that react on heating, and 18 of 27 that leave whole, which misses. Another 5 of its slowest cases hadn't ended. No rate was checked for a precursor of Mo, Ru or Hf, on a native oxide, or for any precursor on a layer.", "Outside the rates, energies are electronic ones, extrapolated to no smearing, with no zero-point, thermal or entropy terms and no spin–orbit coupling. They hold for this slab and coverage, and the slab's size wasn't varied for this case.", "The layer is one small, perfect patch, and its neighbours' rearranging adds noise to every energy. A molecule beside a gap, a step or an earlier loss may go much sooner. One that has made further bonds to the face or to its neighbours, which this layer leaves out, may go much later.", "These are calculated steps on ideal slabs, and no forecast of whether or where a film grows, even where the methods agree. A rule that we built on such steps called 22 of 50 published cases of selective deposition rightly (44%), where always saying “no selectivity” gets 25."], "binding": {"value": {"quantity": "adsorption energy, which is negative where it binds. With its sign turned it's the barrier to desorption, if none lies in the way of adsorption", "eV": {"r²SCAN+rVV10": -0.68, "optB88-vdW": -0.54, "rev-vdW-DF2": -0.55, "RPBE": -0.16}, "agreement": "The slab's 3 methods with dispersion agree on the sign, and span 0.14 eV, or 21% of r²SCAN+rVV10's value. RPBE, without dispersion, has the same sign as r²SCAN+rVV10."}, "held_by": "1 bond between its O and the face's Ti and 2 hydrogen bonds between its H and the face's O", "shortest_distances_Å": {"its O to the face's Ti": 2.23, "its H to the face's O": 1.45}, "its_most_stretched_bond": "O–H, by 9%", "states": {"the surface alone": {"bonded_neighbours_Å": {"Ti127": "N107 1.99, N150 2.02, N145 2.10, N149 2.12, N144 2.23", "O183": "C182 1.39, Ti132 1.90"}, "bader_charges_e": {"Ti127": 1.81, "O183": -1.18}, "work_function_eV": 1.96, "d_band_centres_from_the_fermi_level_eV": {"Ti127": 0.58}, "dipole_e_Å": 0.55}, "the free molecule": {"bonded_neighbours_Å": {"O239": "H240 0.96, H241 0.96", "H241": "O239 0.96"}, "bader_charges_e": {"O239": -1.13, "H241": 0.57}, "homo_lumo_gap_eV": {"r²SCAN+rVV10": 7.22}}, "the bound molecule": {"bonded_neighbours_Å": {"Ti127": "N150 2.02, N107 2.09, N145 2.10, N149 2.13, N144 2.28, O239 2.23", "O183": "C182 1.40, Ti132 2.03", "O239": "H240 0.97, H241 1.05, Ti127 2.23", "H241": "O239 1.05"}, "bader_charges_e": {"Ti127": 1.9, "O183": -1.21, "O239": -1.24, "H241": 0.64, "sum over the atoms from the gas": -0.04}, "work_function_eV": 1.97, "dipole_e_Å": 0.54}}, "vibrations": {"method": "r²SCAN+rVV10, harmonic, with imaginary wavenumbers written as negative", "moving_atoms": "H2O3", "zero_point_energy_less_the_reactants_eV": 0.1, "wavenumbers_per_cm": [3737, 2313, 1686, 1143, 863, 825, 774, 552, 499, 447, 425, 369, 303, 279, 110]}, "positions_Å": "N107 9.34 1.34 10.25; Ti127 9.48 1.31 12.34; Ti132 10.70 -1.38 12.38; N144 7.37 2.07 12.72; N145 10.03 3.33 12.40; N149 8.69 -0.68 12.32; N150 11.39 0.67 12.34; C182 9.65 -1.99 15.14; O183 10.65 -1.34 14.41; O239 9.75 0.96 14.53; H240 8.94 0.65 14.95; H241 10.28 0.06 14.50"}, "reactions": [{"sort": "the group's removal with the co-reactant", "equation": "C₅H₁₃O₂Si* + H₂O → C₅H₁₄O₃Si + H*", "reacting_bonds": {"where_the_path's_search_began": "with its hydrogen going to an N atom bonded to one Si and five Ti, for the second molecule that was tried", "bonds_to_form": ["Si187–O239", "H240–N144"], "bonds_to_break": ["O239–H240", "Si187–N144"], "bonds_free_to_break_or_stay": ["O199–Ti138", "O204–Ti126"]}, "outcome": "Three saddles were found on the path.", "doubts": ["Some of these results are doubtful; see the notes after them."], "values": [{"quantity": "barrier, from the bound molecule to the highest saddle", "eV": {"r²SCAN+rVV10": 1.57, "optB88-vdW": 1.52, "rev-vdW-DF2": 1.51, "RPBE": 1.18}, "agreement": "The slab's 3 methods with dispersion span 0.06 eV, or 4% of r²SCAN+rVV10's value."}, {"quantity": "energy of the highest saddle, from the reactants apart", "eV": {"r²SCAN+rVV10": 0.89, "optB88-vdW": 0.97, "rev-vdW-DF2": 0.96, "RPBE": 1.02}, "agreement": "The slab's 3 methods with dispersion agree on the sign, and span 0.08 eV, or 9% of r²SCAN+rVV10's value. RPBE, without dispersion, has the same sign as r²SCAN+rVV10."}, {"quantity": "reaction energy with all the products on the surface, from the reactants apart", "eV": {"r²SCAN+rVV10": -0.02, "optB88-vdW": 0.05, "rev-vdW-DF2": 0.06, "RPBE": -0.16}, "agreement": "The slab's 3 methods with dispersion lie on both sides of zero, and span 0.08 eV."}, {"quantity": "reaction energy with the by-product in the gas, from the reactants apart", "eV": {"r²SCAN+rVV10": 1.34, "optB88-vdW": 1.36, "rev-vdW-DF2": 1.08, "RPBE": -1.48}, "agreement": "The slab's 3 methods with dispersion agree on the sign, and span 0.28 eV, or 21% of r²SCAN+rVV10's value. RPBE, without dispersion, has the opposite sign to r²SCAN+rVV10."}, {"quantity": "desorption energy of the by-product, which includes the surface's relaxation afterwards, with no barrier searched for", "eV": {"r²SCAN+rVV10": 1.36, "optB88-vdW": 1.31, "rev-vdW-DF2": 1.01, "RPBE": -1.32}, "agreement": "The slab's 3 methods with dispersion agree on the sign, and span 0.35 eV, or 26% of r²SCAN+rVV10's value. RPBE, without dispersion, has the opposite sign to r²SCAN+rVV10."}], "notes": ["optB88-vdW's values are less sure, since the program warned of the path's end (density in vacuum).", "rev-vdW-DF2's values are less sure, since the program warned of the path's end (density in vacuum).", "RPBE's values are less sure, since the program warned of the path's end (density in vacuum)."], "states": [{"state": "the path's start", "is": "a minimum", "energy_eV": -0.42, "lengths_Å": {"Si187–O239": 3.03, "H240–N144": 3.26, "O239–H240": 0.97, "Si187–N144": 1.7, "O199–Ti138": 2.33, "O204–Ti126": 2.19}, "other_bonds_since_the_reactants": "Ti139–O239 formed"}, {"state": "saddle 1", "is": "a saddle", "energy_eV": 0.49, "lengths_Å": {"Si187–O239": 2.94, "H240–N144": 1.21, "O239–H240": 1.3, "Si187–N144": 1.68, "O199–Ti138": 2.35, "O204–Ti126": 2.26}, "angles_deg": {"H240–O239–Si187": 35, "N144–Si187–O239": 57, "O239–H240–N144": 161, "Si187–N144–H240": 87}, "imaginary_wavenumber_per_cm": 672, "bonded_neighbours_Å": {"Ti126": "N148 1.99, N149 2.07, N106 2.08, N143 2.14, N144 2.58, O204 2.26", "Ti138": "N152 1.97, N118 2.08, N143 2.09, N141 2.11, O199 2.35", "N144": "H240 1.21, Si187 1.68, Ti127 2.14, Ti139 2.43, Ti126 2.58", "Si187": "O199 1.66, O204 1.68, N144 1.68, C190 1.86", "O199": "C198 1.44, Si187 1.66, Ti138 2.35", "O204": "C203 1.42, Si187 1.68, Ti126 2.26", "O239": "H241 0.96, Ti139 2.13", "H240": "N144 1.21, Ti139 2.06"}, "bader_charges_e": {"Ti126": 1.81, "Ti138": 1.82, "N144": -2.04, "Si187": 3.17, "O199": -1.42, "O204": -1.42, "O239": -1.21, "H240": 0.51}, "work_function_eV": 2.12, "dipole_e_Å": 0.4, "other_bonds_since_the_reactants": "Ti139–O239 and Ti139–H240 formed, and Ti87–N144 and Ti138–N144 parted"}, {"state": "intermediate 1", "is": "a minimum", "energy_eV": -0.1, "lengths_Å": {"Si187–O239": 3.12, "H240–N144": 1.02, "O239–H240": 2.07, "Si187–N144": 1.67, "O199–Ti138": 2.27, "O204–Ti126": 2.23}, "other_bonds_since_the_reactants": "Ti139–O239 formed, and Ti87–N144, Ti126–N144 and Ti138–N144 parted"}, {"state": "saddle 2", "is": "a saddle", "energy_eV": 0.54, "lengths_Å": {"Si187–O239": 2.42, "H240–N144": 1.04, "O239–H240": 1.98, "Si187–N144": 1.73, "O199–Ti138": 2.36, "O204–Ti126": 2.23}, "angles_deg": {"H240–O239–Si187": 55, "N144–Si187–O239": 74, "O239–H240–N144": 113, "Si187–N144–H240": 94}, "imaginary_wavenumber_per_cm": 110, "bonded_neighbours_Å": {"Ti126": "N148 1.99, N106 2.07, N149 2.09, N143 2.16, N144 2.28, O204 2.23", "Ti138": "N152 1.97, N118 2.07, N143 2.10, N141 2.13, N144 2.51, O199 2.36", "N144": "H240 1.04, Si187 1.73, Ti126 2.28, Ti127 2.32, Ti139 2.49, Ti138 2.51", "Si187": "O199 1.65, O204 1.72, N144 1.73, C190 1.86", "O199": "C198 1.43, Si187 1.65, Ti138 2.36", "O204": "C203 1.42, Si187 1.72, Ti126 2.23", "O239": "H241 0.96, Ti139 2.05", "H240": "N144 1.04, Ti139 2.01, Ti127 2.03"}, "bader_charges_e": {"Ti126": 1.87, "Ti138": 1.84, "N144": -1.89, "Si187": 3.15, "O199": -1.43, "O204": -1.4, "O239": -1.24, "H240": 0.33}, "work_function_eV": 2.06, "dipole_e_Å": 0.45, "other_bonds_since_the_reactants": "Ti127–H240, Ti139–O239 and Ti139–H240 formed"}, {"state": "intermediate 2", "is": "a minimum", "energy_eV": 0.38, "lengths_Å": {"Si187–O239": 1.87, "H240–N144": 1.04, "O239–H240": 2.11, "Si187–N144": 1.77, "O199–Ti138": 2.29, "O204–Ti126": 2.13}, "other_bonds_since_the_reactants": "Ti127–H240, Ti139–O239 and Ti139–H240 formed"}, {"state": "saddle 3", "is": "a saddle", "energy_eV": 0.89, "lengths_Å": {"Si187–O239": 1.72, "H240–N144": 1.04, "O239–H240": 1.9, "Si187–N144": 2.29, "O199–Ti138": 2.24, "O204–Ti126": 2.3}, "angles_deg": {"H240–O239–Si187": 71, "N144–Si187–O239": 74, "O239–H240–N144": 111, "Si187–N144–H240": 67}, "imaginary_wavenumber_per_cm": 194, "bonded_neighbours_Å": {"Ti126": "N148 2.04, N106 2.04, N149 2.12, N143 2.14, N144 2.19, O204 2.30", "Ti138": "N152 1.99, N118 2.07, N143 2.11, N141 2.14, N144 2.22, O199 2.24", "N144": "H240 1.04, Ti126 2.19, Ti138 2.22, Ti139 2.28, Ti87 2.40, Ti127 2.43, Si187 2.29", "Si187": "O199 1.65, O204 1.71, O239 1.72, C190 1.89, N144 2.29", "O199": "C198 1.44, Si187 1.65, Ti138 2.24", "O204": "C203 1.43, Si187 1.71, Ti126 2.30", "O239": "H241 0.96, Si187 1.72, Ti139 2.36", "H240": "N144 1.04, Ti127 1.95"}, "bader_charges_e": {"Ti126": 1.89, "Ti138": 1.89, "N144": -1.65, "Si187": 3.19, "O199": -1.43, "O204": -1.4, "O239": -1.43, "H240": 0.24}, "work_function_eV": 1.88, "dipole_e_Å": 0.63, "other_bonds_since_the_reactants": "Ti127–H240 and Ti139–O239 formed"}, {"state": "the path's end", "is": "a minimum", "energy_eV": -0.02, "lengths_Å": {"Si187–O239": 1.65, "H240–N144": 1.03, "O239–H240": 2.49, "Si187–N144": 3.22, "O199–Ti138": 2.6, "O204–Ti126": 3.67}, "bonded_neighbours_Å": {"Ti126": "N106 1.97, N148 2.02, N149 2.11, N143 2.12, N144 2.22", "Ti138": "N118 2.03, N152 2.04, N143 2.12, N141 2.12, N144 2.19", "N144": "H240 1.03, Ti138 2.19, Ti139 2.22, Ti126 2.22, Ti87 2.23, Ti127 2.26", "Si187": "O199 1.64, O204 1.65, O239 1.65, C190 1.85", "O199": "C198 1.45, Si187 1.64", "O204": "C203 1.43, Si187 1.65", "O239": "H241 0.98, Si187 1.65, Ti139 2.37", "H240": "N144 1.03"}, "bader_charges_e": {"Ti126": 1.81, "Ti138": 1.88, "N144": -1.68, "Si187": 3.22, "O199": -1.42, "O204": -1.42, "O239": -1.48, "H240": 0.35}, "work_function_eV": 1.86, "dipole_e_Å": 0.65, "other_bonds_since_the_reactants": "Ti139–O239 formed"}, {"state": "the surface after the step", "is": "a minimum", "lengths_Å": {"H240–N144": 1.03}, "bonded_neighbours_Å": {"Ti126": "N106 1.98, N148 2.04, N149 2.08, N143 2.13, N144 2.23", "Ti138": "N118 1.98, N152 2.03, N143 2.09, N141 2.11, N144 2.24", "N144": "H240 1.03, Ti126 2.23, Ti139 2.23, Ti127 2.24, Ti138 2.24, Ti87 2.58", "H240": "N144 1.03"}, "bader_charges_e": {"Ti126": 1.82, "Ti138": 1.83, "N144": -1.66, "H240": 0.31}, "work_function_eV": 2.21, "dipole_e_Å": 0.32}, {"state": "the leaving gas", "is": "a molecule of SiC₅H₁₄O₃", "lengths_Å": {"Si187–O239": 1.64}, "bonded_neighbours_Å": {"Si187": "O199 1.63, O239 1.64, O204 1.64, C190 1.85", "O199": "C198 1.42, Si187 1.63", "O204": "C203 1.42, Si187 1.64", "O239": "H241 0.96, Si187 1.64"}, "bader_charges_e": {"Si187": 3.23, "O199": -1.42, "O204": -1.42, "O239": -1.43}, "homo_lumo_gap_eV": {"r²SCAN+rVV10": 6.64}}], "vibrations_at_its_top": {"method": "r²SCAN+rVV10, harmonic, with imaginary wavenumbers written as negative", "moving_atoms": "C5H15NO3Si", "zero_point_energy_less_the_reactants_eV": 0.08, "wavenumbers_per_cm": [3791, 3192, 3114, 3103, 3088, 3079, 3069, 3048, 3029, 3024, 3022, 3009, 2992, 2985, 2981, 1501, 1496, 1490, 1485, 1481, 1474, 1469, 1458, 1456, 1449, 1395, 1362, 1334, 1307, 1232, 1220, 1209, 1197, 1168, 1164, 1068, 1048, 1040, 1020, 1009, 959, 896, 812, 788, 748, 718, 697, 616, 542, 494, 473, 421, 399, 388, 337, 322, 314, 301, 280, 272, 256, 251, 230, 222, 211, 191, 163, 157, 145, 119, 94, 76, 39, 31, -202]}, "positions_Å": {"saddle 3": "Ti87 7.34 2.00 10.22; N106 6.69 0.01 10.26; N118 5.34 2.68 10.25; Ti126 6.67 -0.07 12.30; Ti127 9.54 1.24 12.18; Ti138 5.19 2.71 12.31; Ti139 8.01 4.14 12.29; N141 6.01 4.69 12.33; N143 4.66 0.67 12.36; N144 7.28 2.01 12.62; N148 6.02 -1.99 12.41; N149 8.70 -0.65 12.33; N152 3.31 3.34 12.34; Si187 6.81 2.13 14.86; C188 8.75 1.51 18.58; C189 8.51 1.61 17.08; C190 7.10 2.11 16.72; H191 9.76 1.16 18.81; H192 8.62 2.49 19.06; H193 8.04 0.83 19.04; H194 9.27 2.27 16.64; H195 8.69 0.63 16.62; H196 6.36 1.50 17.25; H197 6.97 3.13 17.12; C198 4.34 2.92 15.60; O199 5.28 2.66 14.54; H200 4.08 1.99 16.11; H201 3.45 3.34 15.14; H202 4.76 3.64 16.30; C203 6.20 -0.44 15.45; O204 6.85 0.45 14.54; H205 6.07 -1.39 14.92; H206 6.81 -0.60 16.34; H207 5.22 -0.06 15.73; O239 7.88 3.43 14.54; H240 8.12 2.11 13.20; H241 8.33 3.81 15.30", "the surface after the step": "Ti87 7.35 2.00 10.13; N106 6.68 0.01 10.24; N118 5.35 2.67 10.24; Ti126 6.68 -0.06 12.22; Ti127 9.42 1.32 12.23; Ti138 5.27 2.68 12.22; Ti139 8.03 4.07 12.22; N141 6.03 4.66 12.34; N143 4.68 0.68 12.38; N144 7.35 2.00 12.71; N148 6.02 -1.99 12.40; N149 8.67 -0.65 12.36; N152 3.34 3.33 12.32; H240 7.34 2.01 13.74"}, "notes_on_the_results": {"doubts": ["By saddle 1, Ti87–N144 parted too. The energies include that.", "The program warned of the electronic state or energy of the path's end (density in vacuum)."]}}], "rates": {"about": "Rates are by transition-state theory, from each named method's energies on r²SCAN+rVV10's structures, with a value for each temperature. The spread is the range of the methods' logarithms. rev-vdW-DF2 and optB88-vdW are close kin, so their agreement shows little. Gases are ideal, with their translation, rigid rotation, symmetry number and spin. Calculated vibrations are r²SCAN+rVV10's harmonic ones, of the whole molecule and of the surface's light atoms that it engages. A small imaginary one counts as real, and any under 50 cm⁻¹ is raised to that. Every site is taken to cover 0.2 nm², to match the calculated one, to ignore its neighbours and to trap each molecule that strikes it while it's empty. Desorption follows from that by detailed balance. “At once” marks a constant over kT/h, about 10¹³ s⁻¹, where this theory fails and no spread is given. A reaction's rate is how fast an unreacted site is converted for good, if that were its only reaction. A layer's group that leaves as a molecule counts as lost only once it's in the gas. The rate includes the wait for a molecule, so it can't exceed the collisions, and methods that all reach that limit may still differ on the barrier. Tunnelling, other conformers and a weakly bound molecule's free gliding are left out, so the spread isn't the whole error. These are single steps on an ideal face, and not rates of growth.", "celsius": [150, 250, 350, 450], "gas_pressure_Pa": 10, "log10_collisions_with_a_site_per_second": [4.8, 4.7, 4.7, 4.7], "the_whole_molecule": {"vibrations": "calculated", "entropy_of_adsorption_J_per_mol_K_at_250_C_and_1_bar": -158, "desorption": {"log10_prefactor_per_second_at_250_C": 16.8, "arrhenius_activation_energy_eV_at_250_C": {"r²SCAN+rVV10": 0.61, "rev-vdW-DF2": 0.47, "optB88-vdW": 0.47}, "log10_rate_constant_per_second": {"r²SCAN+rVV10": [9.5, 10.9, 11.9, 12.5], "rev-vdW-DF2": [11.1, 12.2, 12.9, "at once"], "optB88-vdW": [11.2, 12.3, 13.0, "at once"], "spread": [1.7, 1.4, 1.1, null]}}, "log10_share_of_sites_taken_if_it_did_not_react": {"r²SCAN+rVV10": [-4.8, -6.2, -7.2, -7.9], "rev-vdW-DF2": [-6.4, -7.5, -8.3, -8.8], "optB88-vdW": [-6.4, -7.5, -8.3, -8.8], "spread": [1.6, 1.3, 1.1, 0.9]}}, "reactions": [{"equation": "C₅H₁₃O₂Si* + H₂O → C₅H₁₄O₃Si + H*", "vibrations": "calculated", "over_its_transition_state_from_the_bound_molecule": {"log10_prefactor_per_second_at_250_C": 13.1, "arrhenius_activation_energy_eV_at_250_C": {"r²SCAN+rVV10": 1.58, "rev-vdW-DF2": 1.53, "optB88-vdW": 1.53}, "log10_rate_constant_per_second": {"r²SCAN+rVV10": [-5.8, -2.2, 0.2, 2.0], "rev-vdW-DF2": [-5.1, -1.6, 0.7, 2.4], "optB88-vdW": [-5.2, -1.7, 0.7, 2.4], "spread": [0.7, 0.6, 0.5, 0.4]}}, "log10_reverse_rate_constant_per_second": {"r²SCAN+rVV10": [0.7, 2.8, 4.2, 5.3], "rev-vdW-DF2": [0.8, 2.9, 4.3, 5.3], "optB88-vdW": [0.5, 2.7, 4.1, 5.2], "spread": [0.3, 0.2, 0.2, 0.1]}, "desorption_of_its_by_product": {"log10_prefactor_per_second_at_250_C": 21.2, "arrhenius_activation_energy_eV_at_250_C": {"r²SCAN+rVV10": 1.25, "rev-vdW-DF2": 0.9, "optB88-vdW": 1.19}, "log10_rate_constant_per_second": {"r²SCAN+rVV10": [6.4, 9.2, 11.1, 12.5], "rev-vdW-DF2": [10.5, 12.5, "at once", "at once"], "optB88-vdW": [7.0, 9.7, 11.5, 12.9], "spread": [4.1, 3.3, null, null]}}, "log10_chance_that_a_colliding_molecule_reacts_before_it_leaves": {"r²SCAN+rVV10": [-15.4, -13.1, -11.6, -10.5], "rev-vdW-DF2": [-16.2, -13.9, -12.2, -11.0], "optB88-vdW": [-16.4, -14.0, -12.3, -11.1], "spread": [1.0, 0.9, 0.7, 0.6]}, "log10_rate_per_site_per_second": {"r²SCAN+rVV10": [-10.6, -8.4, -6.9, -5.8], "rev-vdW-DF2": [-11.5, -9.1, -7.5, -6.4], "optB88-vdW": [-11.6, -9.2, -7.6, -6.4], "spread": [1.0, 0.8, 0.7, 0.6]}}]}, "run_times": ["r²SCAN+rVV10 relaxation, with the learned potential PET-MAD choosing the steps, 6 runs (218 to 241 atoms): 406 to 1,606 s each on 16 vCPUs (AMD EPYC, Intel Xeon).", "r²SCAN+rVV10 single point, with a search for lower electronic states, 13 runs (218 to 241 atoms): 1,246 to 3,446 s each on 16 vCPUs (AMD EPYC, Intel Xeon).", "r²SCAN+rVV10 relaxation of a molecule in the DFT code, with the learned potential PET-MAD choosing the steps, 2 runs (3 to 23 atoms): 14 to 35 s each on 8 vCPUs (AMD EPYC).", "r²SCAN+rVV10 single point of a molecule in the DFT code, with a search for lower electronic states, 2 runs (3 to 23 atoms): 15 to 43 s each on 8 vCPUs (AMD EPYC).", "search for the step's paths with the learned potential PET-MAD and D3(BJ) (241 atoms): 27,485 s on 32 vCPUs (AMD EPYC).", "r²SCAN+rVV10 search for saddles and their ends in the DFT code, with the learned potential PET-MAD choosing the steps (241 atoms): 55,648 s on 16 vCPUs (Intel Xeon).", "anneals by molecular dynamics, and relaxations with a learned potential, and not DFT (218 atoms): 76 s on one shared H100.", "rev-vdW-DF2 single point of a molecule in the DFT code, with a search for lower electronic states, 2 runs (3 to 23 atoms): 9 to 29 s each on 8 vCPUs (AMD EPYC).", "optB88-vdW single point of a molecule in the DFT code, with a search for lower electronic states, 2 runs (3 to 23 atoms): 16 to 29 s each on 8 vCPUs (AMD EPYC).", "RPBE single point of a molecule in the DFT code, with a search for lower electronic states, 2 runs (3 to 23 atoms): 6 to 16 s each on 8 vCPUs (AMD EPYC).", "rev-vdW-DF2 single point, with a search for lower electronic states (238 atoms): 597 s on 16 vCPUs (AMD EPYC).", "optB88-vdW single point, with a search for lower electronic states (238 atoms): 858 s on 16 vCPUs (Intel Xeon).", "RPBE single point, with a search for lower electronic states (238 atoms): 483 s on 16 vCPUs (AMD EPYC).", "rev-vdW-DF2 single points on 6 structures in the DFT code, with a search for lower electronic states (241 atoms): 3,868 s on 16 vCPUs (AMD EPYC).", "optB88-vdW single points on 6 structures in the DFT code, with a search for lower electronic states (241 atoms): 3,883 s on 16 vCPUs (AMD EPYC).", "RPBE single points on 6 structures in the DFT code, with a search for lower electronic states (241 atoms): 3,460 s on 16 vCPUs (AMD EPYC).", "r²SCAN+rVV10 force constants by finite differences in the DFT code, 11 runs (218 to 241 atoms): 955 to 9,234 s each on 16 vCPUs (AMD EPYC, Intel Xeon).", "r²SCAN+rVV10 force constants by finite differences in the DFT code, 2 runs (3 to 23 atoms): 57 to 896 s each on 8 vCPUs (AMD EPYC)."]}